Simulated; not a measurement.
{"formula": "Ca5Ge3", "space_group": "I4/mcm", "property": "orbital make-up of the electronic states", "method": {"name": "r²SCAN, with Löwdin's projections of the states", "program": "our DFT code", "known_error": "In our tests on 61 crystals, our DFT code and VASP agreed within 0.05 eV on a centre and 1 point on a share nine times in ten, but another choice of orbitals often changes a share by 10 to 60% of itself, and typically moves a centre by 0.1 eV, or by 0.3 for an early metal's d and 0.7 for a metal's p."}, "notes": ["Our DFT code projects the states on free atoms' orbitals, made orthogonal by Löwdin's method, and our own script averages over energy, so counts and shares are approximate.", "A shell's centre is the mean energy of the middle 80% of its filled states, over all its element's atoms, and its marks are the means around their 10% and 90% points. Its count includes its share of the bonds, so a formally empty shell has one too.", "Energies are from the Fermi level, and states are counted down to −17 eV. A shell may have gaps between its marks, so its centre is a mean and needn't be a level. Weight in a distant band can pull a mark far out, and the centre too.", "Densities of states are of both spins, and are converged to about 5%, except beside narrow peaks and in dips. Those at the Fermi level are averaged over about 0.1 eV, so beside a steep edge they take in its tail.", "The rest of the states lies in shells that aren't named, such as most elements' outer s, or in no orbital, as between the atoms. Most metals' empty p shells aren't projected on, so their neighbours' counts and shares take in part of that weight.", "The empty d shell of Ca is projected on for the shares, and not for the counts.", "The d shell of Ca is wide enough to take in part of the neighbours' states, so its weight at the Fermi level can be too high."], "caution": "Some of these results are doubtful; see the notes after them.", "values": {"filled_shells": {"Ge 4s": {"electrons_per_atom": 1.7, "centre_eV": -7.58, "lower_mark_eV": -9.1, "upper_mark_eV": -5.4}, "Ge 4p": {"electrons_per_atom": 4.2, "centre_eV": -1.34, "lower_mark_eV": -3.0, "upper_mark_eV": -0.2}}, "states_at_the_fermi_level_per_eV_per_atom": 0.2, "mean_states_per_eV_per_atom_in_ranges_from_the_fermi_level": {"−1.5 to 0 eV": 0.81, "−0.3 to 0 eV": 0.94, "0 to 0.3 eV": 0.093, "0 to 1.5 eV": 0.29}, "shares_at_the_fermi_level_percent": {"Ge 4p": 53, "Ca 3d": 40, "the rest": 6}, "states_at_the_fermi_level_per_eV_per_atom_of_its_element": {"Ca 3d": 0.13, "Ge 4s": 0.002, "Ge 4p": 0.29}}, "structure": {"cell": {"a": 7.692, "c": 14.806}, "sites": [["Ca", "4c", 0, 0, 0], ["Ca", "16l", 0.1794, 0.6794, 0.139], ["Ge", "4a", 0, 0, 0.25], ["Ge", "8h", 0.3826, 0.8826, 0]], "relaxed_in": "r²SCAN", "starting_structure": "a measured one from the Crystallography Open Database"}, "ground_state": {"method": "r²SCAN", "program": "our DFT code", "energy_above_hull_meV_per_atom": 1, "magnetic_order": "none"}, "notes_on_the_results": {"notes": ["Averaged over about 0.1 eV, the curve that gives the ranges' means has 0.435 at its own Fermi level, so the figures at the Fermi level depend much on how the states are smeared and sampled.", "Within 1.5 eV of the Fermi level the density of states, per eV and atom and averaged over about 0.1 eV, is highest (1.16) at −0.15 eV. It stays above half of that from −0.28 to −0.03 eV. Within 1.5 eV of the Fermi level it is lowest (0.090) at +0.15 eV."]}, "run_times": {"this_property": ["Our DFT code, r²SCAN single point with density of states, 2 runs (16 atoms, 5×5×5 k-mesh, 10×10×10 k-mesh for the density of states): 28 to 32 s each on 16 vCPUs (AMD EPYC).", "Of these, the runs added for the analysis of the shells (methods run: r²SCAN) used 7.5 vCPU-minutes.", "Of these, the runs added for the analysis of the Fermi level (methods run: r²SCAN) used 8.5 vCPU-minutes.", "A calculation may also rest on runs that weren't added for it."]}}